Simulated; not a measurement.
{"material": "amorphous SiO₂/largely crystalline HfO₂ with an oxide layer of Ti, at 10.9×10¹⁴ cations/cm²", "family": "thinner and thicker dipole layers between amorphous silica and largely crystalline hafnia", "design": {"dopant": "Ti", "codopant": null, "share": 50, "cations": 12}, "added_cations_1e14_per_cm2": {"Ti": 10.88}, "method": "Learned potentials made this structure. NEP89 quenched the two films, and PET-MAD relaxed them, and then, with every mass set to 25 u, melted the middle of the stack at 5000 K, held it at 3200 K for 4.5 ps, cooled it to 1400 K in 9 ps and then to 100 K, and relaxed it. r²SCAN at 500 eV (PAW, Γ point, dipole correction) then relaxed it for up to 12 steps, towards 0.12 eV/Å. Atoms tagged 0 stayed where the potentials put them, and those tagged 2 moved as one body. The undoped stacks' and crystalline oxides' values were calculated beforehand in the DFT code, with the same PAW files. A threshold shift is the vacuum step of a blank, which is the same stack with a layer of HfO₂, less this stack's. The blank's layer has as many cations as this one. What HSE06 adds to the blank is taken from a blank with eight. No cell was tested for whether bonds still join the silica to the hafnia.", "check_against_measurements": "At this dose the method failed its check. With La, Al and Y, mean shifts from the blank were 0.37 V off, where predicting no shift gives 0.29, though the three came out in the measured order. From the stack with no layer, which wasn't the check's zero, they were 0.20 V off. The measured values were interpolated or scaled from other doses, and the other elements and quantities are unchecked at this one. Measured with Ti alone, in other stacks: about +0.25 V for 1 nm of its oxide (Maeng et al., Applied Physics Letters 96, 082905, 2010).", "limits": "There is no silicon channel, gate metal or fixed charge, and the layer was put at the interface by hand. The potentials have no explicit long-range electrostatics. PET-MAD's energies favour large dipoles more than r²SCAN's do, so it probably exaggerates differences between layers. The slab's free faces can set its gap. The melt's height is fixed by an assumed volume for each oxide, which the added thickness mostly repeats.", "note": "This is one small glass. Its step scatters from glass to glass by 0.6 to 1.2 V, depending on the layer, so only the mean of many is a prediction. A state's shares are as the DFT code divides it among the atoms, and another division would give other shares.", "zero_of_the_shifts": "The blank only adds HfO₂ to HfO₂, which should shift nothing, yet its vacuum step lies 0.41 ± 0.05 V from that of the stack with no layer, for an unknown cause. So the zero of these shifts is unsure by about that much, and those from the blank were mostly more negative than the measured ones. This layer's mean shift is negative from the blank and positive from the stack with no layer, so the calculation doesn't show which way it moves a threshold.", "threshold_shift_of_all_cells_V": {"mean": -0.198, "standard_error": 0.073, "cells": 126, "mean_from_the_stack_with_no_layer": 0.211}, "r2SCAN": {"vacuum_step_hafnia_less_silica_eV": -2.139, "slab_gap_eV": 2.086, "highest_filled_state_shares": {"Si": 0.04, "O": 0.95, "Hf": 0.0, "Ti": 0.01}, "lowest_empty_state_shares": {"Si": 0.0, "O": 0.21, "Hf": 0.01, "Ti": 0.78}, "threshold_shift_V": -0.422, "largest_force_left_eV_per_angstrom": 0.112, "dopants": {"Ti": {"effective_coordination_number": 4.31, "oxygen_bond_angstrom": 1.874, "share_of_its_oxygens_on_Si": 0.4, "share_of_its_oxygens_on_Hf": 0.48}}, "Si_O_Si_bridges": 39, "oxygens_on_one_Si": 18, "O_O_bonds": 0}, "structure_from_the_learned_potentials": {"cell_angstrom": [10.5, 10.5, 30.0], "elements": "Si O O O O O Si Si Si O O Si O O O O Si O Si O O Si Si O O O Si O O Si O O Si Si O Si O Si O O Si Si Si O O O O O Si O O O O O O O O O Si O O O Si O Si O Si O O O Si O Hf Hf Hf O O O O O O O O O O O O Hf Hf Hf O O Hf Hf Hf O Hf Hf O Hf Hf O O O O O Hf O O O Hf Hf O Hf O O O Hf O Hf O O O O O O O O Hf O O O O O O Hf Hf Hf O Hf O O O O Ti O Ti Ti Ti O O O Ti O Ti O O Ti O O Ti O O Ti Ti O O O O O O O O O O O O O Ti Ti", "tags": "111000101110100101011000000101000111100011001001010100101011011010010101222211222112211111121122212121211122111121112212211112222212212122211122111111111111111111111111111111111111", "positions_angstrom": [[8.602, 5.08, 11.432], [9.052, 5.238, 9.889], [4.966, 10.295, 10.356], [1.648, 9.165, 5.65], [3.771, 7.743, 5.272], [7.476, 1.032, 5.913], [4.909, 3.334, 14.258], [8.667, 5.42, 8.326], [1.989, 3.356, 13.536], [9.255, 9.695, 14.552], [4.518, 2.063, 15.236], [5.131, 8.196, 6.059], [0.569, 10.307, 12.753], [7.151, 5.95, 8.206], [3.136, 3.356, 7.215], [9.112, 8.815, 12.068], [9.757, 3.975, 6.304], [2.051, 5.939, 11.503], [4.71, 3.02, 7.187], [6.204, 3.028, 13.414], [1.582, 4.313, 9.395], [0.182, 9.459, 6.266], [2.316, 7.725, 5.968], [6.136, 0.165, 7.935], [9.752, 8.157, 5.929], [8.655, 4.036, 7.492], [6.038, 0.501, 6.376], [4.675, 2.112, 11.368], [9.465, 2.635, 5.499], [2.248, 4.453, 10.853], [4.958, 1.707, 6.249], [1.26, 6.576, 5.549], [10.224, 6.617, 6.114], [4.066, 0.617, 11.427], [2.928, 8.141, 16.911], [5.022, 3.302, 10.265], [4.389, 10.213, 15.887], [5.891, 5.716, 7.217], [1.317, 1.88, 8.517], [0.708, 3.971, 7.021], [6.379, 0.18, 9.541], [6.417, 7.041, 12.527], [0.189, 0.71, 8.676], [9.818, 6.382, 7.685], [7.588, 0.59, 12.329], [0.458, 9.828, 7.842], [9.933, 0.17, 5.55], [6.37, 3.911, 10.802], [9.016, 1.282, 6.266], [0.966, 4.317, 14.409], [6.062, 6.858, 6.043], [0.131, 0.191, 10.205], [9.345, 1.273, 7.887], [4.539, 5.926, 8.109], [3.764, 7.504, 9.975], [2.402, 7.455, 7.578], [9.731, 5.653, 12.494], [9.585, 5.311, 5.376], [1.254, 10.23, 11.295], [3.81, 4.334, 10.51], [4.741, 8.423, 7.63], [2.511, 0.691, 10.974], [10.093, 9.131, 13.328], [5.104, 2.772, 8.732], [7.725, 9.605, 11.706], [5.697, 9.625, 5.553], [1.774, 3.389, 8.086], [7.434, 1.063, 15.519], [5.662, 4.224, 6.618], [7.357, 6.136, 11.629], [3.788, 7.325, 8.385], [7.451, 9.562, 10.09], [4.464, 4.589, 24.288], [7.964, 9.841, 24.306], [6.213, 1.924, 23.191], [7.964, 0.809, 22.914], [0.647, 8.175, 19.095], [9.173, 10.077, 20.529], [6.215, 8.547, 24.675], [4.464, 3.336, 22.703], [7.967, 8.59, 22.721], [4.775, 6.804, 12.594], [1.02, 3.045, 18.608], [6.211, 5.736, 24.721], [6.21, 0.49, 24.727], [2.73, 2.147, 20.98], [6.141, 7.404, 21.027], [0.86, 4.428, 16.913], [4.513, 8.85, 20.522], [8.33, 9.845, 16.242], [4.423, 5.187, 18.268], [4.464, 0.808, 22.906], [0.665, 9.334, 20.61], [10.114, 6.43, 19.306], [4.463, 9.843, 24.303], [0.963, 0.81, 22.907], [0.963, 4.59, 24.294], [6.243, 6.154, 19.099], [4.466, 8.588, 22.72], [4.595, 3.366, 20.602], [7.962, 4.588, 24.292], [5.1, 4.631, 15.336], [2.713, 0.493, 24.724], [4.135, 2.505, 18.749], [2.032, 0.918, 17.289], [3.022, 7.316, 20.852], [2.715, 7.178, 23.2], [9.71, 3.297, 24.667], [6.026, 4.695, 20.312], [8.28, 2.198, 18.765], [0.813, 3.279, 20.596], [8.246, 3.473, 17.302], [9.716, 8.549, 24.677], [7.895, 8.493, 20.665], [9.759, 7.575, 21.111], [0.761, 6.327, 15.961], [7.964, 6.064, 22.908], [9.713, 1.927, 23.195], [1.523, 5.782, 18.462], [9.715, 7.18, 23.202], [2.715, 5.737, 24.721], [2.725, 9.904, 20.701], [10.446, 4.995, 20.576], [0.823, 0.646, 19.517], [8.077, 7.089, 19.186], [2.715, 3.297, 24.659], [0.959, 3.336, 22.709], [9.714, 0.492, 24.728], [2.714, 1.926, 23.19], [7.963, 3.337, 22.706], [1.98, 9.608, 14.913], [9.713, 5.737, 24.721], [0.965, 6.061, 22.907], [9.709, 10.484, 17.403], [0.964, 8.587, 22.72], [7.925, 1.234, 20.443], [0.963, 9.844, 24.302], [6.214, 7.179, 23.2], [6.212, 3.295, 24.66], [2.835, 0.905, 19.221], [6.532, 9.965, 20.397], [5.384, 7.3, 16.109], [4.465, 6.062, 22.903], [2.714, 8.549, 24.674], [4.398, 3.699, 17.229], [1.997, 1.866, 14.142], [7.129, 2.395, 11.787], [3.082, 7.374, 11.6], [0.378, 1.344, 17.736], [6.641, 6.578, 14.097], [1.607, 3.441, 11.95], [6.588, 8.618, 12.369], [7.44, 6.382, 15.868], [6.448, 9.915, 17.196], [5.899, 1.044, 16.314], [0.308, 7.735, 13.899], [6.189, 2.75, 17.11], [3.111, 0.456, 14.587], [6.967, 1.576, 10.067], [4.75, 7.562, 18.891], [1.838, 7.83, 15.47], [7.044, 5.29, 17.358], [2.757, 3.819, 16.607], [4.754, 6.389, 14.677], [4.574, 8.896, 17.2], [3.045, 6.983, 14.412], [10.026, 2.779, 16.562], [9.685, 2.146, 21.107], [2.946, 4.66, 20.462], [9.547, 4.935, 17.927], [1.894, 8.712, 11.374], [3.989, 0.097, 12.985], [4.233, 10.006, 18.712], [8.233, 7.806, 16.398], [6.144, 2.03, 21.06], [8.562, 3.511, 11.884], [8.811, 5.341, 15.162], [3.548, 3.882, 13.542], [10.306, 5.834, 14.18], [3.033, 6.107, 19.415]]}, "structure_after_r2SCAN": {"cell_angstrom": [10.5, 10.5, 30.0], "elements": "Si O O O O O Si Si Si O O Si O O O O Si O Si O O Si Si O O O Si O O Si O O Si Si O Si O Si O O Si Si Si O O O O O Si O O O O O O O O O Si O O O Si O Si O Si O O O Si O Hf Hf Hf O O O O O O O O O O O O Hf Hf Hf O O Hf Hf Hf O Hf Hf O Hf Hf O O O O O Hf O O O Hf Hf O Hf O O O Hf O Hf O O O O O O O O Hf O O O O O O Hf Hf Hf O Hf O O O O Ti O Ti Ti Ti O O O Ti O Ti O O Ti O O Ti O O Ti Ti O O O O O O O O O O O O O Ti Ti", "tags": "111000101110100101011000000101000111100011001001010100101011011010010101222211222112211111121122212121211122111121112212211112222212212122211122111111111111111111111111111111111111", "positions_angstrom": [[8.691, 5.172, 11.414], [9.113, 5.266, 9.869], [5.08, 10.376, 10.372], [1.648, 9.165, 5.65], [3.771, 7.743, 5.272], [7.476, 1.032, 5.913], [5.022, 3.566, 14.179], [8.667, 5.42, 8.326], [2.095, 3.545, 13.516], [9.46, 9.91, 14.526], [4.649, 2.285, 15.141], [5.131, 8.196, 6.059], [0.736, 10.476, 12.716], [7.151, 5.95, 8.206], [3.136, 3.356, 7.215], [9.23, 8.985, 12.06], [9.757, 3.975, 6.304], [2.108, 6.025, 11.482], [4.71, 3.02, 7.187], [6.306, 3.26, 13.324], [1.636, 4.341, 9.384], [0.182, 9.459, 6.266], [2.316, 7.725, 5.968], [6.136, 0.165, 7.935], [9.752, 8.157, 5.929], [8.655, 4.036, 7.492], [6.038, 0.501, 6.376], [4.779, 2.214, 11.362], [9.465, 2.635, 5.499], [2.316, 4.538, 10.823], [4.958, 1.707, 6.249], [1.26, 6.576, 5.549], [10.224, 6.617, 6.114], [4.164, 0.722, 11.4], [3.126, 8.339, 16.851], [5.088, 3.388, 10.231], [4.539, 10.45, 15.81], [5.891, 5.716, 7.217], [1.317, 1.88, 8.517], [0.708, 3.971, 7.021], [6.465, 0.266, 9.516], [6.533, 7.181, 12.458], [0.189, 0.71, 8.676], [9.818, 6.382, 7.685], [7.666, 0.724, 12.297], [0.458, 9.828, 7.842], [9.933, 0.17, 5.55], [6.455, 4.007, 10.711], [9.016, 1.282, 6.266], [1.116, 4.555, 14.382], [6.062, 6.858, 6.043], [0.192, 0.218, 10.208], [9.345, 1.273, 7.887], [4.539, 5.926, 8.109], [3.812, 7.538, 9.974], [2.402, 7.455, 7.578], [9.825, 5.788, 12.454], [9.585, 5.311, 5.376], [1.378, 10.334, 11.248], [3.882, 4.422, 10.506], [4.741, 8.423, 7.63], [2.627, 0.789, 10.891], [10.244, 9.32, 13.282], [5.104, 2.772, 8.732], [7.84, 9.748, 11.664], [5.697, 9.625, 5.553], [1.774, 3.389, 8.086], [7.562, 1.261, 15.352], [5.662, 4.224, 6.618], [7.452, 6.237, 11.587], [3.788, 7.325, 8.385], [7.579, 9.681, 10.05], [4.694, 4.98, 24.192], [8.194, 10.233, 24.21], [6.443, 2.316, 23.095], [8.194, 1.201, 22.818], [0.881, 8.512, 18.999], [9.39, 10.438, 20.428], [6.445, 8.938, 24.579], [4.695, 3.727, 22.607], [8.197, 8.982, 22.625], [4.9, 6.929, 12.54], [1.244, 3.342, 18.531], [6.441, 6.128, 24.624], [6.44, 0.882, 24.631], [2.954, 2.497, 20.888], [6.369, 7.769, 20.938], [1.068, 4.719, 16.856], [4.739, 9.219, 20.422], [8.496, 10.127, 16.171], [4.633, 5.528, 18.199], [4.694, 1.2, 22.81], [0.883, 9.678, 20.507], [10.325, 6.773, 19.213], [4.693, 10.235, 24.207], [1.193, 1.201, 22.811], [1.193, 4.982, 24.197], [6.464, 6.502, 19.039], [4.696, 8.98, 22.623], [4.816, 3.71, 20.512], [8.192, 4.98, 24.195], [5.241, 4.874, 15.248], [2.943, 0.884, 24.628], [4.372, 2.829, 18.669], [2.228, 1.226, 17.178], [3.248, 7.672, 20.75], [2.945, 7.57, 23.104], [9.94, 3.688, 24.57], [6.23, 5.056, 20.251], [8.447, 2.586, 18.696], [1.047, 3.656, 20.51], [8.452, 3.81, 17.198], [9.946, 8.941, 24.58], [8.118, 8.86, 20.57], [9.981, 7.945, 21.013], [0.917, 6.585, 15.904], [8.194, 6.456, 22.812], [9.943, 2.319, 23.099], [1.729, 6.102, 18.374], [9.945, 7.572, 23.105], [2.945, 6.129, 24.625], [2.943, 10.263, 20.614], [10.675, 5.364, 20.496], [1.035, 0.963, 19.411], [8.292, 7.438, 19.098], [2.945, 3.689, 24.563], [1.189, 3.728, 22.613], [9.945, 0.884, 24.632], [2.944, 2.318, 23.093], [8.193, 3.729, 22.61], [2.08, 9.833, 14.918], [9.943, 6.129, 24.625], [1.195, 6.453, 22.811], [9.829, 10.834, 17.349], [1.194, 8.979, 22.623], [8.159, 1.605, 20.37], [1.194, 10.235, 24.206], [6.444, 7.571, 23.103], [6.442, 3.686, 24.564], [3.032, 1.25, 19.118], [6.736, 10.32, 20.299], [5.565, 7.557, 16.04], [4.695, 6.454, 22.806], [2.944, 8.941, 24.577], [4.627, 4.029, 17.168], [2.097, 2.076, 14.16], [7.215, 2.521, 11.73], [3.153, 7.453, 11.604], [0.571, 1.645, 17.638], [6.79, 6.787, 14.04], [1.685, 3.543, 11.94], [6.7, 8.755, 12.305], [7.606, 6.66, 15.802], [6.612, 10.186, 17.105], [6.055, 1.305, 16.197], [0.455, 7.918, 13.82], [6.395, 3.026, 16.945], [3.219, 0.67, 14.555], [7.048, 1.678, 10.013], [4.99, 7.907, 18.809], [2.004, 8.06, 15.436], [7.213, 5.585, 17.302], [2.978, 4.125, 16.562], [4.894, 6.644, 14.624], [4.756, 9.164, 17.123], [3.185, 7.22, 14.319], [10.226, 3.085, 16.499], [9.92, 2.519, 21.006], [3.15, 5.004, 20.37], [9.752, 5.251, 17.865], [2.001, 8.816, 11.361], [4.063, 0.236, 12.963], [4.406, 10.328, 18.602], [8.4, 8.083, 16.328], [6.368, 2.405, 20.971], [8.66, 3.614, 11.881], [8.967, 5.571, 15.135], [3.643, 4.095, 13.491], [10.445, 6.049, 14.107], [3.238, 6.451, 19.322]]}, "run_times": ["melt and quench of 2 cells with the learned potential PET-MAD, 64 runs (180 atoms): 2,387 to 5,662 s each on 4 vCPUs (AMD EPYC, Intel Xeon).", "r²SCAN relaxation, 128 runs (180 atoms): 97 to 650 s each on 16 vCPUs (AMD EPYC, Intel Xeon).", "HSE06 single point, 4 runs (180 atoms): 464 to 600 s each on 16 vCPUs (AMD EPYC)."]}